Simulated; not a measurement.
{"formula": "Na3GdBr6", "space_group": "P2_1/c", "property": "refractive index and optical absorption", "method": {"name": "r²SCAN+rVV10 by independent particles, moved to HSE06's gap, without excitons, local fields, phonons or spin–orbit coupling", "program": "dft", "known_error": "We have no test on magnets, and in our tests on 54 other crystals with direct gaps over 1.2 eV, it missed the refractive index measured below the gap by 3% on average."}, "notes": ["In a magnet one shift for all transitions is crude, and those within an ion's own shell, which colour many such crystals, are missing. r²SCAN+rVV10 misplaces the f levels of Gd, so the transitions from or to them are unreliable.", "The onsets rest on HSE06's gap, which is too narrow in such halides, and leave out excitons, which lower a real edge and so take back part of that error. In our tests on five, that gap lay from 1.5 eV under the measured edge of absorption to 0.3 above it.", "The remaining notes are on the crystal's structure and ground state.", "The gap of a halide in r²SCAN+rVV10 is typically 25 to 35% too narrow, by our tests.", "r²SCAN+rVV10 can choose the wrong magnetic order, or give one to a crystal that really has none."], "caution": "The crystal's structure or ground state is in some doubt; see the notes after the results.", "values": {"refractive_index_at_long_wavelengths": 1.74, "electronic_permittivity": 3.02, "refractive_index_at_589_nm": 1.76, "birefringence_at_long_wavelengths": 0.008, "birefringence_at_589_nm": 0.009, "abbe_number": 40, "onset_of_direct_absorption_at_1_per_μm_eV": 5.41, "onset_above_band_gap_eV": 0.13, "onset_of_direct_absorption_at_10_per_μm_eV": 6.49, "direct_absorption_at_589_nm_per_μm": 0, "efficiency_of_an_ideal_solar_cell_0.5_μm_thick_by_direct_absorption_percent": 0.0}, "structure": {"cell": {"a": 7.068, "b": 7.68, "c": 12.685, "beta": 122.8}, "sites": [["Na", "2a", 0, 0, 0], ["Na", "4e", 0.2037, 0.0966, 0.7426], ["Gd", "2d", 0.5, 0, 0.5], ["Br", "4e", 0.1029, 0.1793, 0.4282], ["Br", "4e", 0.2555, 0.6862, 0.4219], ["Br", "4e", 0.4072, 0.0593, 0.2558]], "relaxed_in": "r²SCAN+rVV10", "starting_structure": "a calculated one from the Materials Project"}, "ground_state": {"method": "r²SCAN+rVV10", "program": "dft", "energy_above_hull_meV_per_atom": 19, "magnetic_order": "ferromagnetic", "kind_of_order_is_decided_in_this_method": false}, "notes_on_the_results": {"notes": ["Every transition is moved up by 1.73 eV, which makes the least direct gap 5.29 eV, as in HSE06. That is also its band gap.", "The transition across r²SCAN+rVV10's least direct gap, at Γ, is forbidden or nearly so: its Kane energy 2|p|²/m is under 0.01 eV. The first transition at that point whose mean Kane energy is 1 eV or more lies 1.30 eV higher.", "The polarisations' onsets lie close together: their spread, from where one reaches 1 per μm to where all do, is 0.01 eV.", "Up to 12 eV, the mean ε₂, smoothed, has peaks of 0.37 at 5.6 eV, 3.1 at 7.7 eV and 5.0 at 10.0 eV.", "The remaining notes are on the crystal's structure and ground state.", "The magnetic order is undecided, since the lowest states are too close to rank with confidence. The spins lie 7.1 Å or more apart and hardly couple, so they would be paramagnetic at all but the lowest temperatures.", "The gap depends on the order: in r²SCAN+rVV10 and on the same k-points, another state, with opposed spins and no net moment, has a gap that is 0.05 eV wider."]}, "run_times": {"this_property": ["HSE06 single point with band energies (20 atoms, 12 k-points, bands at 6 k-points, spin-polarised): 58 s on 16 vCPUs (AMD EPYC).", "r²SCAN+rVV10 single point with independent-particle optics, 2 runs (20 atoms, 72 k-points, spin-polarised): 72 s (1 k-point for the optics, 74 empty bands) and 17 min (126 empty bands) on 16 vCPUs (AMD EPYC).", "Together these used 5.1 vCPU-hours."]}}